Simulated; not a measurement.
{"material": "amorphous SiO₂/largely crystalline HfO₂ with an oxide layer of 75% Mo and 25% Gd", "family": "dipole layers between amorphous silica and largely crystalline hafnia", "design": {"dopant": "Mo", "codopant": "Gd", "share": 25}, "added_cations_1e14_per_cm2": {"Gd": 1.81, "Mo": 5.44}, "method": "Learned potentials made this structure. NEP89 quenched the two films, and PET-MAD relaxed them, and then, with every mass set to 25 u, melted the middle of the stack at 5000 K, held it at 3200 K for 4.5 ps, cooled it to 1400 K in 9 ps and then to 100 K, and relaxed it. r²SCAN in VASP at 420 eV (PAW, Γ point, dipole correction) then relaxed it for up to 12 steps, towards 0.12 eV/Å. Atoms tagged 0 stayed where the potentials put them, and those tagged 2 moved as one body. A threshold shift is the vacuum step of a blank, which is the same stack with a layer of HfO₂, less this stack's. The learned potential is poor for open 4f shells, so it melted Y in place of Gd, and only the DFT relaxation tells the two apart. There Gd is trivalent, with its 4f electrons held in the core, so their levels are left out of the gap. Our DFT code has no PAW file of Eu, Gd or Yb with 4f in the core, so VASP calculated these cells. The undoped ones are our DFT code's.", "check_against_measurements": "This method missed its check: for six elements, differences between mean shifts were 0.32 V off, where 0.25 was allowed and predicting no change gives 0.44. That supports a large change's direction, and not its size. The other quantities are unchecked. Measured with Gd alone, in other stacks: about −0.35 V from a cap of unknown dose, though +0.11 V without the gate's silicon overlayer (Caraveo-Frescas et al., Applied Physics Letters, 2012). No measured shift was compared for Mo.", "limits": "There is no silicon channel, gate metal or fixed charge, and the layer was put at the interface by hand. The potentials have no explicit long-range electrostatics. PET-MAD's energies favour large dipoles more than r²SCAN's do, so it probably exaggerates differences between layers. The slab's free faces can set its gap. The melt's height is fixed by an assumed volume for each oxide, which the added thickness mostly repeats.", "note": "This is one small glass. Its step scatters from glass to glass by 0.6 to 1.2 V, depending on the layer, so only the mean of many is a prediction. A state's shares are of its weight inside VASP's PAW spheres, and another division would give other shares.", "zero_of_the_shifts": "The blank only adds HfO₂ to HfO₂, which should shift nothing, yet its vacuum step lies 0.26 ± 0.05 V from that of the stack with no layer, for an unknown cause. So the zero of these shifts is unsure by about that much, and those from the blank were mostly more negative than the measured ones.", "threshold_shift_of_all_cells_V": {"mean": -0.372, "standard_error": 0.076, "cells": 127, "mean_from_the_stack_with_no_layer": -0.111}, "r2SCAN": {"vacuum_step_hafnia_less_silica_eV": -1.585, "slab_gap_eV": 1.926, "highest_filled_state_shares": {"O": 0.98, "Si": 0.01, "Hf": 0.0, "Mo": 0.0, "Gd": 0.01}, "lowest_empty_state_shares": {"O": 0.24, "Si": 0.01, "Hf": 0.0, "Mo": 0.75, "Gd": 0.0}, "threshold_shift_V": -0.023, "largest_force_left_eV_per_angstrom": 0.188, "dopants": {"Gd": {"effective_coordination_number": 5.61, "oxygen_bond_angstrom": 2.264, "share_of_its_oxygens_on_Si": 0.23, "share_of_its_oxygens_on_Hf": 0.46}, "Mo": {"effective_coordination_number": 3.94, "oxygen_bond_angstrom": 1.792, "share_of_its_oxygens_on_Si": 0.17, "share_of_its_oxygens_on_Hf": 0.46}}, "Si_O_Si_bridges": 44, "oxygens_on_one_Si": 8, "O_O_bonds": 0}, "structure_from_the_learned_potentials": {"cell_angstrom": [10.5, 10.5, 30.0], "elements": "O O O Si O Si O Si O O O Si Si O Si O Si O O Si O O O Si Si O O O Si Si O Si O Si O Si O Si O Si O O Si O Si O O O O Si O O O O O O O O O O Si O Si O Si O O O O O Si O Hf Hf O Hf O O O O O O Hf O Hf Hf O Hf O Hf O O O O O Hf Hf Hf O O Hf O Hf O O O O Hf Hf O O O Hf O O O Hf O O Hf O O O Hf O O O O O O Hf O Hf O O O Hf O O Hf O O Hf O O O O Mo O O Mo Mo O Mo O Mo O O O O O O O O Gd O O Gd O Mo O O O", "tags": "11101001101000111110100100000011100101010110010010110101001111001000111022211212212212111122111211121212112121212212112221222121211121221212122111111111111111111111111111111", "positions_angstrom": [[2.646, 5.781, 9.823], [3.681, 2.449, 11.665], [4.439, 0.84, 9.67], [3.048, 6.274, 8.309], [5.765, 5.891, 9.675], [3.704, 4.766, 5.844], [3.866, 1.414, 7.354], [6.656, 0.499, 13.193], [0.388, 8.723, 11.836], [5.513, 8.206, 5.229], [6.418, 4.634, 11.836], [8.765, 9.824, 6.162], [5.03, 0.634, 8.171], [2.208, 0.648, 5.405], [1.944, 9.156, 11.555], [6.464, 9.718, 12.209], [5.647, 7.269, 8.859], [8.39, 8.267, 11.233], [8.451, 1.687, 9.724], [8.962, 6.721, 6.353], [3.986, 5.58, 12.232], [8.94, 5.704, 7.633], [10.147, 10.12, 5.317], [2.687, 6.133, 11.418], [7.987, 1.631, 8.148], [7.657, 6.452, 5.382], [0.04, 3.918, 8.79], [5.44, 9.821, 7.28], [5.764, 9.775, 5.673], [8.961, 4.293, 8.429], [2.489, 10.198, 12.601], [6.78, 8.419, 11.363], [0.678, 1.345, 8.947], [3.611, 1.467, 5.754], [2.461, 5.691, 5.241], [5.559, 5.778, 12.598], [8.666, 0.412, 7.352], [8.506, 1.647, 11.344], [1.766, 6.825, 7.488], [0.833, 10.221, 8.964], [6.324, 6.992, 7.426], [7.914, 4.396, 9.678], [4.03, 2.398, 10.132], [6.371, 1.542, 8.221], [6.106, 6.777, 5.821], [9.287, 0.28, 11.725], [8.414, 3.063, 7.499], [5.112, 5.533, 5.418], [1.981, 9.727, 9.995], [1.471, 6.856, 5.879], [6.212, 8.445, 9.818], [9.955, 9.541, 9.502], [4.819, 0.511, 5.077], [1.349, 5.379, 12.088], [8.879, 8.308, 6.758], [5.317, 3.362, 9.784], [3.632, 4.993, 7.464], [3.628, 3.132, 5.431], [2.72, 7.721, 11.604], [0.999, 3.008, 11.007], [9.605, 9.318, 11.081], [6.102, 7.215, 12.174], [1.202, 9.896, 5.824], [1.726, 8.403, 5.344], [6.368, 4.497, 10.214], [1.096, 9.805, 7.428], [4.09, 7.516, 8.507], [7.354, 10.024, 5.345], [7.084, 1.662, 12.095], [2.731, 2.945, 9.225], [1.13, 2.823, 9.382], [10.402, 6.494, 5.611], [4.038, 9.396, 24.489], [9.295, 9.392, 24.501], [5.185, 0.644, 24.923], [2.868, 9.384, 20.789], [9.292, 4.23, 20.93], [0.258, 2.392, 23.104], [2.576, 8.517, 16.243], [5.51, 5.895, 23.104], [5.181, 4.146, 24.918], [1.556, 2.154, 19.206], [4.034, 5.893, 24.488], [8.041, 2.392, 22.918], [8.215, 1.251, 16.015], [1.376, 0.644, 23.386], [6.761, 4.219, 21.21], [7.996, 9.326, 20.768], [4.689, 3.361, 14.64], [8.176, 5.872, 20.792], [0.261, 9.393, 23.106], [8.036, 5.895, 22.917], [1.714, 0.583, 21.322], [6.801, 5.884, 19.25], [6.528, 2.477, 19.375], [1.371, 7.642, 23.382], [2.915, 5.873, 20.747], [5.467, 4.265, 19.295], [1.416, 6.116, 19.43], [2.745, 0.648, 24.861], [2.862, 2.27, 20.79], [10.438, 7.638, 24.916], [0.107, 7.688, 19.706], [5.18, 7.644, 24.919], [4.248, 5.945, 19.187], [7.257, 0.681, 21.27], [7.999, 0.644, 24.879], [5.472, 7.578, 19.544], [4.035, 2.393, 24.491], [4.128, 2.597, 18.426], [2.784, 5.89, 22.899], [5.514, 4.422, 17.092], [1.372, 4.142, 23.384], [2.79, 9.404, 22.901], [9.404, 2.207, 19.374], [5.516, 9.396, 23.109], [8.015, 2.555, 20.789], [0.181, 5.449, 16.324], [2.741, 4.145, 24.857], [9.293, 2.389, 24.5], [0.256, 5.89, 23.1], [9.35, 7.511, 21.199], [7.995, 7.644, 24.874], [6.626, 4.144, 23.4], [10.438, 4.14, 24.918], [6.79, 7.6, 21.202], [2.788, 2.391, 22.9], [1.846, 3.892, 17.397], [2.742, 7.646, 24.851], [1.628, 4.095, 21.192], [5.598, 0.771, 18.729], [6.665, 1.028, 17.104], [9.29, 5.89, 24.5], [9.394, 6.048, 18.903], [7.995, 4.143, 24.874], [8.045, 9.401, 22.918], [0.009, 0.63, 18.806], [10.442, 0.641, 24.921], [1.546, 7.802, 21.252], [6.63, 0.645, 23.403], [4.145, 0.197, 17.287], [5.515, 2.394, 23.11], [6.625, 7.645, 23.401], [4.05, 0.623, 20.278], [7.857, 0.365, 14.309], [4.093, 7.687, 21.078], [1.621, 0.615, 17.31], [8.076, 7.143, 17.541], [5.296, 0.794, 13.926], [8.871, 7.859, 16.244], [2.778, 9.555, 17.541], [0.364, 3.825, 12.497], [9.693, 2.896, 16.244], [2.623, 2.362, 17.374], [4.078, 3.976, 20.732], [5.944, 4.21, 15.38], [6.32, 9.53, 19.459], [6.387, 7.654, 17.476], [9.704, 4.741, 13.832], [8.626, 8.337, 18.854], [2.924, 2.112, 15.706], [5.894, 5.674, 14.218], [8.008, 5.374, 16.476], [1.402, 9.31, 19.011], [0.302, 4.171, 19.335], [9.789, 9.995, 20.266], [9.268, 2.943, 12.027], [3.373, 1.425, 13.461], [1.234, 2.924, 13.634], [9.435, 4.559, 15.636], [3.77, 8.697, 18.856], [9.438, 0.285, 17.224], [7.397, 3.177, 15.178]]}, "structure_after_r2SCAN": {"cell_angstrom": [10.5, 10.5, 30.0], "elements": "O O O Si O Si O Si O O O Si Si O Si O Si O O Si O O O Si Si O O O Si Si O Si O Si O Si O Si O Si O O Si O Si O O O O Si O O O O O O O O O O Si O Si O Si O O O O O Si O Hf Hf O Hf O O O O O O Hf O Hf Hf O Hf O Hf O O O O O Hf Hf Hf O O Hf O Hf O O O O Hf Hf O O O Hf O O O Hf O O Hf O O O Hf O O O O O O Hf O Hf O O O Hf O O Hf O O Hf O O O O Mo O O Mo Mo O Mo O Mo O O O O O O O O Gd O O Gd O Mo O O O", "tags": "11101001101000111110100100000011100101010110010010110101001111001000111022211212212212111122111211121212112121212212112221222121211121221212122111111111111111111111111111111", "positions_angstrom": [[2.61, 5.765, 9.805], [3.646, 2.495, 11.618], [4.429, 0.85, 9.665], [3.048, 6.274, 8.309], [5.769, 5.9, 9.673], [3.704, 4.766, 5.844], [3.866, 1.414, 7.354], [6.564, 0.507, 13.141], [0.335, 8.673, 11.801], [5.513, 8.206, 5.229], [6.396, 4.638, 11.827], [8.765, 9.824, 6.162], [5.03, 0.634, 8.171], [2.208, 0.648, 5.405], [1.892, 9.102, 11.528], [6.341, 9.728, 12.17], [5.644, 7.271, 8.85], [8.324, 8.296, 11.232], [8.451, 1.681, 9.714], [8.962, 6.721, 6.353], [3.941, 5.549, 12.184], [8.94, 5.704, 7.633], [10.147, 10.12, 5.317], [2.633, 6.102, 11.398], [7.987, 1.631, 8.148], [7.657, 6.452, 5.382], [0.04, 3.918, 8.79], [5.44, 9.821, 7.28], [5.764, 9.775, 5.673], [8.961, 4.293, 8.429], [2.42, 10.144, 12.579], [6.715, 8.431, 11.348], [0.675, 1.338, 8.97], [3.611, 1.467, 5.754], [2.461, 5.691, 5.241], [5.501, 5.777, 12.559], [8.666, 0.412, 7.352], [8.478, 1.632, 11.326], [1.766, 6.825, 7.488], [0.811, 10.215, 8.958], [6.324, 6.992, 7.426], [7.914, 4.398, 9.68], [4.02, 2.417, 10.095], [6.371, 1.542, 8.221], [6.106, 6.777, 5.821], [9.274, 0.276, 11.715], [8.414, 3.063, 7.499], [5.112, 5.533, 5.418], [1.95, 9.685, 9.98], [1.471, 6.856, 5.879], [6.185, 8.464, 9.797], [9.923, 9.546, 9.489], [4.819, 0.511, 5.077], [1.286, 5.381, 12.086], [8.879, 8.308, 6.758], [5.317, 3.369, 9.76], [3.632, 4.993, 7.464], [3.628, 3.132, 5.431], [2.682, 7.686, 11.591], [0.981, 3.016, 11.009], [9.564, 9.31, 11.064], [6.049, 7.217, 12.154], [1.202, 9.896, 5.824], [1.726, 8.403, 5.344], [6.366, 4.499, 10.202], [1.096, 9.805, 7.428], [4.09, 7.516, 8.507], [7.354, 10.024, 5.345], [7.042, 1.647, 12.045], [2.716, 2.954, 9.197], [1.122, 2.824, 9.385], [10.402, 6.494, 5.611], [3.422, 9.331, 24.206], [8.679, 9.326, 24.218], [4.569, 0.578, 24.64], [2.306, 9.299, 20.525], [8.7, 4.181, 20.622], [-0.357, 2.326, 22.822], [2.15, 8.556, 15.902], [4.894, 5.83, 22.821], [4.565, 4.081, 24.635], [1.049, 2.174, 18.951], [3.418, 5.828, 24.206], [7.425, 2.327, 22.635], [7.878, 1.164, 15.996], [0.76, 0.578, 23.104], [6.177, 4.162, 20.968], [7.409, 9.241, 20.502], [4.41, 3.413, 14.422], [7.598, 5.821, 20.538], [-0.354, 9.328, 22.823], [7.42, 5.83, 22.635], [1.078, 0.531, 21.0], [6.222, 5.816, 19.013], [6.042, 2.464, 19.117], [0.755, 7.577, 23.1], [2.31, 5.801, 20.493], [4.916, 4.197, 19.133], [0.823, 6.087, 19.194], [2.129, 0.583, 24.579], [2.313, 2.217, 20.538], [9.822, 7.573, 24.633], [-0.493, 7.673, 19.477], [4.565, 7.579, 24.637], [3.669, 5.841, 18.972], [6.65, 0.616, 20.947], [7.383, 0.579, 24.597], [4.881, 7.483, 19.301], [3.42, 2.328, 24.208], [3.634, 2.484, 18.342], [2.168, 5.825, 22.617], [5.044, 4.288, 16.952], [0.756, 4.076, 23.101], [2.174, 9.339, 22.618], [8.909, 2.055, 19.246], [4.9, 9.331, 22.827], [7.474, 2.497, 20.539], [-0.338, 5.422, 16.455], [2.125, 4.08, 24.574], [8.677, 2.324, 24.218], [-0.36, 5.825, 22.818], [8.752, 7.45, 20.959], [7.38, 7.579, 24.592], [6.01, 4.079, 23.117], [9.822, 4.075, 24.636], [6.204, 7.525, 20.95], [2.172, 2.326, 22.617], [1.502, 3.863, 17.092], [2.126, 7.58, 24.569], [1.031, 4.04, 20.926], [5.13, 0.71, 18.586], [6.322, 0.823, 17.056], [8.674, 5.824, 24.217], [8.786, 6.047, 18.687], [7.379, 4.078, 24.591], [7.429, 9.336, 22.636], [-0.375, 0.554, 18.731], [9.826, 0.576, 24.638], [0.942, 7.752, 20.997], [6.014, 0.58, 23.121], [3.756, 0.075, 17.11], [4.899, 2.329, 22.828], [6.01, 7.58, 23.118], [3.475, 0.522, 20.087], [7.756, 0.322, 14.253], [3.494, 7.606, 20.836], [1.197, 0.592, 17.105], [7.468, 7.082, 17.313], [5.225, 0.842, 13.896], [8.229, 7.775, 15.977], [2.323, 9.508, 17.277], [0.294, 3.828, 12.482], [9.331, 2.85, 16.295], [2.205, 2.306, 17.174], [3.498, 3.912, 20.549], [5.655, 4.161, 15.287], [5.706, 9.408, 19.255], [5.761, 7.552, 17.248], [9.562, 4.667, 13.861], [7.99, 8.308, 18.596], [2.737, 2.018, 15.576], [5.764, 5.661, 14.184], [7.513, 5.268, 16.29], [0.898, 9.233, 18.758], [-0.28, 4.134, 18.998], [9.251, 9.814, 20.02], [9.22, 2.942, 11.988], [3.271, 1.416, 13.382], [1.144, 2.91, 13.621], [9.054, 4.481, 15.598], [3.202, 8.568, 18.611], [9.107, 0.176, 17.131], [7.066, 3.044, 15.127]]}, "run_times": ["melt and quench of 2 cells with the learned potential PET-MAD, 64 runs (173 atoms): 2,677 to 6,083 s each on 4 vCPUs (AMD EPYC, Intel Xeon).", "r²SCAN relaxation in VASP, 128 runs (173 atoms): 1,698 to 10,120 s each on 16 vCPUs (AMD EPYC, Intel Xeon).", "HSE06 single point in VASP, 4 runs (173 atoms): 1,449 to 2,208 s each on 16 vCPUs (AMD EPYC, Intel Xeon)."]}